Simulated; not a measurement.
{"series": "on α-cristobalite SiO₂(101) with 4.9 single silanols per nm²: first SnBr₄ binds at O–H and loses Br as HBr; and in this step HY replaces the grafted group's Br with Y, releasing HBr", "what_changes": "the molecule HY", "about": "These values are gathered from the members' own records, and the series may have further members that aren't given here. A pair of members is compared in the methods that have both. The methods disagree on it if two put it in opposite orders, each by more than any stated margin, and it's otherwise too close to tell if one is within that margin. Signs are counted likewise. A percentage is null where the mean size is within the margin. Agreement between methods doesn't show that they're right.", "quantities": [{"quantity": "the barrier from the lowest earlier minimum on the surface to the saddle, in eV", "methods_and_checks": ["Plane-wave PAW DFT on slabs in VASP 6.6.1, with no zero-point terms. A learned potential proposed the structures, r²SCAN+rVV10 converged them, and any other method is a single point on those. This sort of step missed our check against measurements. Against 4 measured apparent activation energies, of silanes with silica's OH and of water with Al–CH₃, with zero-point terms added, r²SCAN+rVV10 was off by 0.27 eV on average (31% of their mean size), and too low in 2. On the same structures the error was 0.26 eV (30%) in HSE06-D3(BJ), 0.28 eV (33%) in rev-vdW-DF2, 0.48 eV (56%) in RPBE. Of 5 differences over 0.3 eV between those cases, r²SCAN+rVV10 had the right sign in 3, and was off by 0.45 eV (55%) on average. One reference was measured in supercritical CO₂, and one is our slope through two measured rates. No barrier of a metal precursor, or on a nitride, was checked. As a rough test of energies, one molecule's ligand exchanges in r²SCAN+rVV10 released this share of a whole cycle's measured heat, which includes the film's condensation: 72% for Al₂O₃. These checks, and any counts of repeated searches, are from calculations in our DFT code, another code. On our DFT code's structures for 81 cases, VASP's barriers and energies differed from that code's by a mean 0.016 eV in r²SCAN+rVV10 (1.4% of their mean size), by 0.009 eV or less in HSE06-D3(BJ) and RPBE (under 1%), and by 0.031 eV in rev-vdW-DF2 (3%). In the 38 quickest of 64 cases that were repeated whole, r²SCAN+rVV10's values differed by a median 0.013 eV (1%). But three of those searches ended with another path or site, and had values up to fourfold, or 1.5 eV, apart. RPBE has no dispersion term, so can put a state that dispersion binds, as it does a large adsorbed molecule, far too high. The methods' agreement is therefore also counted without it. A value “on a cluster” is a hybrid's on the slab, corrected to the named method on a cluster that is cut from it, and so isn't independent of that hybrid's."], "members": [{"member": "H₂O", "r²SCAN+rVV10": 1.15, "CCSD(T) on a cluster": 1.26, "HSE06-D3(BJ)": 1.15, "rev-vdW-DF2": 1.06, "RPBE": 1.05, "ωB97M-V on a cluster": 1.29}, {"member": "NH₃", "r²SCAN+rVV10": 1.52, "CCSD(T) on a cluster": 1.6, "HSE06-D3(BJ)": 1.5, "rev-vdW-DF2": 1.39, "RPBE": 1.36, "ωB97M-V on a cluster": 1.64}], "agreement": {"margin": 0.03, "all methods but CCSD(T) on a cluster and RPBE and ωB97M-V on a cluster": {"on_each_member's_sign": {"agree": 2, "disagree": 0}, "on_each_pair's_order": {"agree": 1, "disagree": 0}}, "all methods": {"on_each_member's_sign": {"agree": 2, "disagree": 0}, "on_each_pair's_order": {"agree": 1, "disagree": 0}}, "HSE06-D3(BJ) against r²SCAN+rVV10": {"on_each_member's_sign": {"agree": 2, "disagree": 0}, "on_each_pair's_order": {"agree": 1, "disagree": 0}, "mean_difference": -0.01, "mean_absolute_difference_as_percent_of_the_mean_size": 0.7, "mean_absolute_difference_in_changes_between_members_as_percent_of_their_mean_size": 5.4}, "rev-vdW-DF2 against r²SCAN+rVV10": {"on_each_member's_sign": {"agree": 2, "disagree": 0}, "on_each_pair's_order": {"agree": 1, "disagree": 0}, "mean_difference": -0.11, "mean_absolute_difference_as_percent_of_the_mean_size": 8.2, "mean_absolute_difference_in_changes_between_members_as_percent_of_their_mean_size": 10.8}, "CCSD(T) on a cluster against r²SCAN+rVV10": {"on_each_member's_sign": {"agree": 2, "disagree": 0}, "on_each_pair's_order": {"agree": 1, "disagree": 0}, "mean_difference": 0.095, "mean_absolute_difference_as_percent_of_the_mean_size": 7.1, "mean_absolute_difference_in_changes_between_members_as_percent_of_their_mean_size": 8.1}, "RPBE against r²SCAN+rVV10": {"on_each_member's_sign": {"agree": 2, "disagree": 0}, "on_each_pair's_order": {"agree": 1, "disagree": 0}, "mean_difference": -0.13, "mean_absolute_difference_as_percent_of_the_mean_size": 9.7, "mean_absolute_difference_in_changes_between_members_as_percent_of_their_mean_size": 16.2}, "ωB97M-V on a cluster against r²SCAN+rVV10": {"on_each_member's_sign": {"agree": 2, "disagree": 0}, "on_each_pair's_order": {"agree": 1, "disagree": 0}, "mean_difference": 0.13, "mean_absolute_difference_as_percent_of_the_mean_size": 9.7, "mean_absolute_difference_in_changes_between_members_as_percent_of_their_mean_size": 5.4}}}, {"quantity": "the largest rise on the whole way from the reactants to the products, any desorption included, in eV", "methods_and_checks": ["Plane-wave PAW DFT on slabs in VASP 6.6.1, with no zero-point terms. A learned potential proposed the structures, r²SCAN+rVV10 converged them, and any other method is a single point on those. This sort of step missed our check against measurements. Against 4 measured apparent activation energies, of silanes with silica's OH and of water with Al–CH₃, with zero-point terms added, r²SCAN+rVV10 was off by 0.27 eV on average (31% of their mean size), and too low in 2. On the same structures the error was 0.26 eV (30%) in HSE06-D3(BJ), 0.28 eV (33%) in rev-vdW-DF2, 0.48 eV (56%) in RPBE. Of 5 differences over 0.3 eV between those cases, r²SCAN+rVV10 had the right sign in 3, and was off by 0.45 eV (55%) on average. One reference was measured in supercritical CO₂, and one is our slope through two measured rates. No barrier of a metal precursor, or on a nitride, was checked. As a rough test of energies, one molecule's ligand exchanges in r²SCAN+rVV10 released this share of a whole cycle's measured heat, which includes the film's condensation: 72% for Al₂O₃. These checks, and any counts of repeated searches, are from calculations in our DFT code, another code. On our DFT code's structures for 81 cases, VASP's barriers and energies differed from that code's by a mean 0.016 eV in r²SCAN+rVV10 (1.4% of their mean size), by 0.009 eV or less in HSE06-D3(BJ) and RPBE (under 1%), and by 0.031 eV in rev-vdW-DF2 (3%). In the 38 quickest of 64 cases that were repeated whole, r²SCAN+rVV10's values differed by a median 0.013 eV (1%). But three of those searches ended with another path or site, and had values up to fourfold, or 1.5 eV, apart. RPBE has no dispersion term, so can put a state that dispersion binds, as it does a large adsorbed molecule, far too high. The methods' agreement is therefore also counted without it. A value “on a cluster” is a hybrid's on the slab, corrected to the named method on a cluster that is cut from it, and so isn't independent of that hybrid's."], "members": [{"member": "H₂O", "r²SCAN+rVV10": 1.56, "CCSD(T) on a cluster": 1.44, "HSE06-D3(BJ)": 1.55, "rev-vdW-DF2": 1.41, "RPBE": 1.05, "ωB97M-V on a cluster": 1.54}, {"member": "NH₃", "r²SCAN+rVV10": 2.0, "CCSD(T) on a cluster": 1.87, "HSE06-D3(BJ)": 1.97, "rev-vdW-DF2": 1.83, "RPBE": 1.36, "ωB97M-V on a cluster": 1.95}], "agreement": {"margin": 0.03, "all methods but CCSD(T) on a cluster and RPBE and ωB97M-V on a cluster": {"on_each_member's_sign": {"agree": 2, "disagree": 0}, "on_each_pair's_order": {"agree": 1, "disagree": 0}}, "all methods": {"on_each_member's_sign": {"agree": 2, "disagree": 0}, "on_each_pair's_order": {"agree": 1, "disagree": 0}}, "HSE06-D3(BJ) against r²SCAN+rVV10": {"on_each_member's_sign": {"agree": 2, "disagree": 0}, "on_each_pair's_order": {"agree": 1, "disagree": 0}, "mean_difference": -0.02, "mean_absolute_difference_as_percent_of_the_mean_size": 1.1, "mean_absolute_difference_in_changes_between_members_as_percent_of_their_mean_size": 4.5}, "rev-vdW-DF2 against r²SCAN+rVV10": {"on_each_member's_sign": {"agree": 2, "disagree": 0}, "on_each_pair's_order": {"agree": 1, "disagree": 0}, "mean_difference": -0.16, "mean_absolute_difference_as_percent_of_the_mean_size": 9.0, "mean_absolute_difference_in_changes_between_members_as_percent_of_their_mean_size": 4.5}, "CCSD(T) on a cluster against r²SCAN+rVV10": {"on_each_member's_sign": {"agree": 2, "disagree": 0}, "on_each_pair's_order": {"agree": 1, "disagree": 0}, "mean_difference": -0.125, "mean_absolute_difference_as_percent_of_the_mean_size": 7.0, "mean_absolute_difference_in_changes_between_members_as_percent_of_their_mean_size": 2.3}, "RPBE against r²SCAN+rVV10": {"on_each_member's_sign": {"agree": 2, "disagree": 0}, "on_each_pair's_order": {"agree": 1, "disagree": 0}, "mean_difference": -0.575, "mean_absolute_difference_as_percent_of_the_mean_size": 32.3, "mean_absolute_difference_in_changes_between_members_as_percent_of_their_mean_size": 29.5}, "ωB97M-V on a cluster against r²SCAN+rVV10": {"on_each_member's_sign": {"agree": 2, "disagree": 0}, "on_each_pair's_order": {"agree": 1, "disagree": 0}, "mean_difference": -0.035, "mean_absolute_difference_as_percent_of_the_mean_size": 2.0, "mean_absolute_difference_in_changes_between_members_as_percent_of_their_mean_size": 6.8}}}, {"quantity": "the saddle's energy from the gas, in eV", "methods_and_checks": ["Plane-wave PAW DFT on slabs in VASP 6.6.1, with no zero-point terms. A learned potential proposed the structures, r²SCAN+rVV10 converged them, and any other method is a single point on those. This sort of step missed our check against measurements. Against 4 measured apparent activation energies, of silanes with silica's OH and of water with Al–CH₃, with zero-point terms added, r²SCAN+rVV10 was off by 0.27 eV on average (31% of their mean size), and too low in 2. On the same structures the error was 0.26 eV (30%) in HSE06-D3(BJ), 0.28 eV (33%) in rev-vdW-DF2, 0.48 eV (56%) in RPBE. Of 5 differences over 0.3 eV between those cases, r²SCAN+rVV10 had the right sign in 3, and was off by 0.45 eV (55%) on average. One reference was measured in supercritical CO₂, and one is our slope through two measured rates. No barrier of a metal precursor, or on a nitride, was checked. As a rough test of energies, one molecule's ligand exchanges in r²SCAN+rVV10 released this share of a whole cycle's measured heat, which includes the film's condensation: 72% for Al₂O₃. These checks, and any counts of repeated searches, are from calculations in our DFT code, another code. On our DFT code's structures for 81 cases, VASP's barriers and energies differed from that code's by a mean 0.016 eV in r²SCAN+rVV10 (1.4% of their mean size), by 0.009 eV or less in HSE06-D3(BJ) and RPBE (under 1%), and by 0.031 eV in rev-vdW-DF2 (3%). In the 38 quickest of 64 cases that were repeated whole, r²SCAN+rVV10's values differed by a median 0.013 eV (1%). But three of those searches ended with another path or site, and had values up to fourfold, or 1.5 eV, apart. RPBE has no dispersion term, so can put a state that dispersion binds, as it does a large adsorbed molecule, far too high. The methods' agreement is therefore also counted without it. A value “on a cluster” is a hybrid's on the slab, corrected to the named method on a cluster that is cut from it, and so isn't independent of that hybrid's."], "members": [{"member": "H₂O", "r²SCAN+rVV10": 0.11, "CCSD(T) on a cluster": 0.39, "HSE06-D3(BJ)": 0.25, "rev-vdW-DF2": 0.2, "RPBE": 0.72, "ωB97M-V on a cluster": 0.34}, {"member": "NH₃", "r²SCAN+rVV10": 0.23, "CCSD(T) on a cluster": 0.43, "HSE06-D3(BJ)": 0.29, "rev-vdW-DF2": 0.26, "RPBE": 0.74, "ωB97M-V on a cluster": 0.43}], "agreement": {"margin": 0.03, "all methods but CCSD(T) on a cluster and RPBE and ωB97M-V on a cluster": {"on_each_member's_sign": {"agree": 2, "disagree": 0}, "on_each_pair's_order": {"agree": 1, "disagree": 0}}, "all methods": {"on_each_member's_sign": {"agree": 2, "disagree": 0}, "on_each_pair's_order": {"agree": 0, "disagree": 0, "too_close_to_tell": 1}}, "HSE06-D3(BJ) against r²SCAN+rVV10": {"on_each_member's_sign": {"agree": 2, "disagree": 0}, "on_each_pair's_order": {"agree": 1, "disagree": 0}, "mean_difference": 0.1, "mean_absolute_difference_as_percent_of_the_mean_size": 58.8, "mean_absolute_difference_in_changes_between_members_as_percent_of_their_mean_size": 66.7}, "rev-vdW-DF2 against r²SCAN+rVV10": {"on_each_member's_sign": {"agree": 2, "disagree": 0}, "on_each_pair's_order": {"agree": 1, "disagree": 0}, "mean_difference": 0.06, "mean_absolute_difference_as_percent_of_the_mean_size": 35.3, "mean_absolute_difference_in_changes_between_members_as_percent_of_their_mean_size": 50.0}, "CCSD(T) on a cluster against r²SCAN+rVV10": {"on_each_member's_sign": {"agree": 2, "disagree": 0}, "on_each_pair's_order": {"agree": 1, "disagree": 0}, "mean_difference": 0.24, "mean_absolute_difference_as_percent_of_the_mean_size": 141.2, "mean_absolute_difference_in_changes_between_members_as_percent_of_their_mean_size": 66.7}, "RPBE against r²SCAN+rVV10": {"on_each_member's_sign": {"agree": 2, "disagree": 0}, "on_each_pair's_order": {"agree": 0, "disagree": 0, "too_close_to_tell": 1}, "mean_difference": 0.56, "mean_absolute_difference_as_percent_of_the_mean_size": 329.4, "mean_absolute_difference_in_changes_between_members_as_percent_of_their_mean_size": 83.3}, "ωB97M-V on a cluster against r²SCAN+rVV10": {"on_each_member's_sign": {"agree": 2, "disagree": 0}, "on_each_pair's_order": {"agree": 1, "disagree": 0}, "mean_difference": 0.215, "mean_absolute_difference_as_percent_of_the_mean_size": 126.5, "mean_absolute_difference_in_changes_between_members_as_percent_of_their_mean_size": 25.0}}}, {"quantity": "the adsorption energy, in eV", "methods_and_checks": ["Plane-wave PAW DFT on slabs in VASP 6.6.1, with no zero-point terms. A learned potential proposed the structures, r²SCAN+rVV10 converged them, and any other method is a single point on those. This sort of step missed our check against measurements. Against 4 measured apparent activation energies, of silanes with silica's OH and of water with Al–CH₃, with zero-point terms added, r²SCAN+rVV10 was off by 0.27 eV on average (31% of their mean size), and too low in 2. On the same structures the error was 0.26 eV (30%) in HSE06-D3(BJ), 0.28 eV (33%) in rev-vdW-DF2, 0.48 eV (56%) in RPBE. Of 5 differences over 0.3 eV between those cases, r²SCAN+rVV10 had the right sign in 3, and was off by 0.45 eV (55%) on average. One reference was measured in supercritical CO₂, and one is our slope through two measured rates. No barrier of a metal precursor, or on a nitride, was checked. As a rough test of energies, one molecule's ligand exchanges in r²SCAN+rVV10 released this share of a whole cycle's measured heat, which includes the film's condensation: 72% for Al₂O₃. These checks, and any counts of repeated searches, are from calculations in our DFT code, another code. On our DFT code's structures for 81 cases, VASP's barriers and energies differed from that code's by a mean 0.016 eV in r²SCAN+rVV10 (1.4% of their mean size), by 0.009 eV or less in HSE06-D3(BJ) and RPBE (under 1%), and by 0.031 eV in rev-vdW-DF2 (3%). In the 38 quickest of 64 cases that were repeated whole, r²SCAN+rVV10's values differed by a median 0.013 eV (1%). But three of those searches ended with another path or site, and had values up to fourfold, or 1.5 eV, apart. RPBE has no dispersion term, so can put a state that dispersion binds, as it does a large adsorbed molecule, far too high. The methods' agreement is therefore also counted without it. A value “on a cluster” is a hybrid's on the slab, corrected to the named method on a cluster that is cut from it, and so isn't independent of that hybrid's."], "members": [{"member": "H₂O", "r²SCAN+rVV10": -1.04, "CCSD(T) on a cluster": -0.87, "HSE06-D3(BJ)": -0.89, "rev-vdW-DF2": -0.86, "RPBE": -0.33, "ωB97M-V on a cluster": -0.95}, {"member": "NH₃", "r²SCAN+rVV10": -1.29, "CCSD(T) on a cluster": -1.16, "HSE06-D3(BJ)": -1.21, "rev-vdW-DF2": -1.14, "RPBE": -0.62, "ωB97M-V on a cluster": -1.21}], "agreement": {"margin": 0.03, "all methods but CCSD(T) on a cluster and RPBE and ωB97M-V on a cluster": {"on_each_member's_sign": {"agree": 2, "disagree": 0}, "on_each_pair's_order": {"agree": 1, "disagree": 0}}, "all methods": {"on_each_member's_sign": {"agree": 2, "disagree": 0}, "on_each_pair's_order": {"agree": 1, "disagree": 0}}, "HSE06-D3(BJ) against r²SCAN+rVV10": {"on_each_member's_sign": {"agree": 2, "disagree": 0}, "on_each_pair's_order": {"agree": 1, "disagree": 0}, "mean_difference": 0.115, "mean_absolute_difference_as_percent_of_the_mean_size": 9.9, "mean_absolute_difference_in_changes_between_members_as_percent_of_their_mean_size": 28.0}, "rev-vdW-DF2 against r²SCAN+rVV10": {"on_each_member's_sign": {"agree": 2, "disagree": 0}, "on_each_pair's_order": {"agree": 1, "disagree": 0}, "mean_difference": 0.165, "mean_absolute_difference_as_percent_of_the_mean_size": 14.2, "mean_absolute_difference_in_changes_between_members_as_percent_of_their_mean_size": 12.0}, "CCSD(T) on a cluster against r²SCAN+rVV10": {"on_each_member's_sign": {"agree": 2, "disagree": 0}, "on_each_pair's_order": {"agree": 1, "disagree": 0}, "mean_difference": 0.15, "mean_absolute_difference_as_percent_of_the_mean_size": 12.9, "mean_absolute_difference_in_changes_between_members_as_percent_of_their_mean_size": 16.0}, "RPBE against r²SCAN+rVV10": {"on_each_member's_sign": {"agree": 2, "disagree": 0}, "on_each_pair's_order": {"agree": 1, "disagree": 0}, "mean_difference": 0.69, "mean_absolute_difference_as_percent_of_the_mean_size": 59.2, "mean_absolute_difference_in_changes_between_members_as_percent_of_their_mean_size": 16.0}, "ωB97M-V on a cluster against r²SCAN+rVV10": {"on_each_member's_sign": {"agree": 2, "disagree": 0}, "on_each_pair's_order": {"agree": 1, "disagree": 0}, "mean_difference": 0.085, "mean_absolute_difference_as_percent_of_the_mean_size": 7.3, "mean_absolute_difference_in_changes_between_members_as_percent_of_their_mean_size": 4.0}}}, {"quantity": "the reaction energy, in eV", "methods_and_checks": ["Plane-wave PAW DFT on slabs in VASP 6.6.1, with no zero-point terms. A learned potential proposed the structures, r²SCAN+rVV10 converged them, and any other method is a single point on those. This sort of step missed our check against measurements. Against 4 measured apparent activation energies, of silanes with silica's OH and of water with Al–CH₃, with zero-point terms added, r²SCAN+rVV10 was off by 0.27 eV on average (31% of their mean size), and too low in 2. On the same structures the error was 0.26 eV (30%) in HSE06-D3(BJ), 0.28 eV (33%) in rev-vdW-DF2, 0.48 eV (56%) in RPBE. Of 5 differences over 0.3 eV between those cases, r²SCAN+rVV10 had the right sign in 3, and was off by 0.45 eV (55%) on average. One reference was measured in supercritical CO₂, and one is our slope through two measured rates. No barrier of a metal precursor, or on a nitride, was checked. As a rough test of energies, one molecule's ligand exchanges in r²SCAN+rVV10 released this share of a whole cycle's measured heat, which includes the film's condensation: 72% for Al₂O₃. These checks, and any counts of repeated searches, are from calculations in our DFT code, another code. On our DFT code's structures for 81 cases, VASP's barriers and energies differed from that code's by a mean 0.016 eV in r²SCAN+rVV10 (1.4% of their mean size), by 0.009 eV or less in HSE06-D3(BJ) and RPBE (under 1%), and by 0.031 eV in rev-vdW-DF2 (3%). In the 38 quickest of 64 cases that were repeated whole, r²SCAN+rVV10's values differed by a median 0.013 eV (1%). But three of those searches ended with another path or site, and had values up to fourfold, or 1.5 eV, apart. RPBE has no dispersion term, so can put a state that dispersion binds, as it does a large adsorbed molecule, far too high. The methods' agreement is therefore also counted without it. A value “on a cluster” is a hybrid's on the slab, corrected to the named method on a cluster that is cut from it, and so isn't independent of that hybrid's."], "members": [{"member": "H₂O", "r²SCAN+rVV10": 0.52, "CCSD(T) on a cluster": 0.56, "HSE06-D3(BJ)": 0.65, "rev-vdW-DF2": 0.55, "RPBE": 0.56, "ωB97M-V on a cluster": 0.59}, {"member": "NH₃", "r²SCAN+rVV10": 0.63, "HSE06-D3(BJ)": 0.72, "rev-vdW-DF2": 0.64, "RPBE": 0.69}], "agreement": {"margin": 0.03, "all methods but CCSD(T) on a cluster and RPBE and ωB97M-V on a cluster": {"on_each_member's_sign": {"agree": 2, "disagree": 0}, "on_each_pair's_order": {"agree": 1, "disagree": 0}}, "all methods": {"on_each_member's_sign": {"agree": 2, "disagree": 0}, "on_each_pair's_order": {"agree": 1, "disagree": 0}}, "HSE06-D3(BJ) against r²SCAN+rVV10": {"on_each_member's_sign": {"agree": 2, "disagree": 0}, "on_each_pair's_order": {"agree": 1, "disagree": 0}, "mean_difference": 0.11, "mean_absolute_difference_as_percent_of_the_mean_size": 19.1, "mean_absolute_difference_in_changes_between_members_as_percent_of_their_mean_size": 36.4}, "rev-vdW-DF2 against r²SCAN+rVV10": {"on_each_member's_sign": {"agree": 2, "disagree": 0}, "on_each_pair's_order": {"agree": 1, "disagree": 0}, "mean_difference": 0.02, "mean_absolute_difference_as_percent_of_the_mean_size": 3.5, "mean_absolute_difference_in_changes_between_members_as_percent_of_their_mean_size": 18.2}, "RPBE against r²SCAN+rVV10": {"on_each_member's_sign": {"agree": 2, "disagree": 0}, "on_each_pair's_order": {"agree": 1, "disagree": 0}, "mean_difference": 0.05, "mean_absolute_difference_as_percent_of_the_mean_size": 8.7, "mean_absolute_difference_in_changes_between_members_as_percent_of_their_mean_size": 18.2}}}]}